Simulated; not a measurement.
{"formula": "SrCuSb", "space_group": "P6_3/mmc", "property": "point defect", "of": {"defect": "La on Sr's site"}, "method": {"name": "HSE06 supercell at one k-point, with the atoms held where r²SCAN+rVV10 left them after a search in PBEsol, and corrected for its size", "program": "VASP 6.6.1, with our DFT code for the band gap and the permittivities, and pydefect 0.10.1 for the correction", "known_error": "Twenty donors' levels were 0.13 eV from measured ones on average, but the eight deeper than 0.1 eV were 0.3 off and the worst 1.2; those tests had no host whose gap r²SCAN closes."}, "notes": ["Each charge's spin was chosen at a k-point that splits degenerate levels, and in PBEsol unless another came close there, so a higher one may be the true one. Only the nearest neighbours are listed, so longer bonds may be left out."], "caution": "Some of these results are doubtful; see the notes after them.", "structure": {"cell": {"a": 4.494, "c": 8.806}, "sites": [["Sr", "2a", 0, 0, 0], ["Cu", "2c", "1/3", "2/3", 0.25], ["Sb", "2d", "1/3", "2/3", 0.75]], "relaxed_in": "r²SCAN+rVV10", "starting_structure": "a calculated one from the Materials Project"}, "values": {"host_band_gap_eV": 0.4}, "ground_state": {"method": "r²SCAN+rVV10", "program": "our DFT code", "energy_above_hull_meV_per_atom": 0, "magnetic_order": "none"}, "notes_on_the_results": {"notes": ["Charges from +1 to −3 were calculated, in a supercell of 48 atoms whose images lie 11.8 Å apart. There, at one mean-value k-point, away from Γ, VASP relaxed 18 defect structures with PBEsol, and then, with r²SCAN+rVV10, the best at each charge that the defect held. A relaxation stops, often at its first step in the second functional, once it is predicted to gain under 4 meV more in the first or 8 meV in the second, and that gain is counted. One that runs out of steps may have up to 50 meV left. The size correction (after Kumagai and Oba) uses a static permittivity of 16.2 to 18.4 by axis. That permittivity may not be converged.", "VASP then ran HSE06 on four of the defect's structures and on the perfect cell, with the atoms held. Those are the states that were stable in r²SCAN or might become so, with any other spin that lay lowest in PBEsol but that neither of the two could hold, and the hybrid hasn't tested any other charge. The valence-band top is the perfect cell's highest level, moved by r²SCAN's step from its k-point to the true top, and the gap of 0.4 eV is HSE06's by our DFT code. Spin–orbit coupling is left out, and may narrow that gap by up to a few tenths of an eV.", "The study in r²SCAN has these doubts. At a charge of 0 the electron settles on La, whose empty 4f levels r²SCAN puts too low, so that charge's energy and levels aren't settled. The hybrid ran only on its structures, so a level beside a charge of 0 isn't settled here either.", "A carrier is widely spread in the hybrid. In so small a cell its exchange with itself and the size correction then make its level too deep, so that isn't settled.", "A charge of −1 isn't counted, since its last carriers are probably the band's own, which only so small a cell holds near the defect.", "As the Fermi level rises through the gap, the defect's charge seems to go from +1 to 0, then −1. (+1/0) isn't settled, and came out 0.21 eV above the valence-band top and 0.19 eV below the conduction-band bottom. (0/−1) isn't settled, and came out 0.38 eV above the valence-band top and 0.02 eV below the conduction-band bottom.", "Counting from the valence-band top, the study from r²SCAN+rVV10's energies, in the same gap, has (+1/0) at 0.25 eV. Not all of that study's levels are settled.", "At a charge of +1, it has 6 Sb at 3.35 Å, 6 Cu at 3.35 Å and 8 Sr at 4.38 to 4.53 Å, where Sr had 6 Cu at 3.40 Å, 6 Sb at 3.40 Å and 8 Sr at 4.40 to 4.49 Å. At a charge of 0, with one unpaired electron and 38% of the atoms' spin on one La, it has 6 Cu at 3.35 Å, 6 Sb at 3.36 Å and 8 Sr at 4.40 to 4.51 Å, where Sr had 6 Cu at 3.40 Å, 6 Sb at 3.40 Å and 8 Sr at 4.40 to 4.49 Å. At a charge of −1, with two unpaired electrons and 37% of the atoms' spin on one La, it has 6 Cu at 3.35 Å, 6 Sb at 3.40 Å and 8 Sr at 4.43 to 4.48 Å, where Sr had 6 Cu at 3.40 Å, 6 Sb at 3.40 Å and 8 Sr at 4.40 to 4.49 Å.", "At a charge of 0 and −1 a carrier has a wide orbital, which in so small a cell gains up to 0.11 eV too much by exchange with itself, so it may be bound that much less.", "Where La has a partly filled d or f shell, its levels are less sure, since its structures and spins come from semilocal functionals, and a hybrid too can misplace such a shell. At a charge of −1 the extra electrons spread widely from each of the search's usual starting structures that settled in PBEsol, whose conduction band lies too low. So four distorted starting structures were relaxed again at a k-point where that band lies 0.11 eV higher. None gave a settled structure with those electrons localised in the gap. A DX centre isn't ruled out.", "In r²SCAN+rVV10 the crystal's bands meet or nearly do, so its step to the valence-band top is rough.", "The remaining notes are on the crystal's structure and ground state.", "In r²SCAN+rVV10, a gap as narrow as this crystal's is often half the real one, or less.", "Spin–orbit coupling takes the ground state's density of states at the Fermi level from 0.00 to 0.09 per eV per atom."]}, "run_times": {"this_property": ["Our DFT code, r²SCAN single point, 2 runs (6 atoms): 6 s (75 k-points) and 8 s (405 k-points) on 4 vCPUs (AMD EPYC).", "Our DFT code, r²SCAN single point with band energies, 4 runs (6 atoms, 196 k-points): from 8 s (bands at 12 k-points) to 12 s (bands at 77 k-points) on 4 vCPUs (AMD EPYC), summing to 36 s.", "Our DFT code, HSE06 single point with band energies, 2 runs (6 atoms, 108 k-points): 23 s (bands at 1 k-point) and 45 s (bands at 3 k-points) on 16 vCPUs (AMD EPYC).", "Our DFT code, r²SCAN DFPT Γ-point phonons, permittivity and Born charges with their ground state (6 atoms, 405 k-points, 1,372-point k-mesh for the density and further k-points of its own for the field's response): 2.2 min on 16 vCPUs (AMD EPYC).", "pydefect, finite-size charge corrections, 23 runs: 2 to 3 s each on 4 vCPUs, summing to 52 s.", "Its runs, timed or not, include those on the perfect crystal, and the semilocal search for the defect's structures."]}}